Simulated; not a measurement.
{"formula": "Ba7Bi3O2", "space_group": "I4/mmm", "property": "surface energy and work function", "of": {"face": "(0 0 1)", "terminations": ["BaBi, with Ba2O at 2.75 Å beneath it as cut", "Ba2O, with Bi at 2.46 Å beneath it as cut"]}, "method": {"name": "r²SCAN+rVV10 on a slab", "program": "dft", "known_error": "In our r²SCAN tests, work functions were 0.2 eV too low on average and up to 0.7 (37 faces of 16 crystals), and five elements' mean surface energies within 21% of measurement; compounds' are untested."}, "notes": ["The surface stress is rough: in our test on one face of a metal, it went from 0.8 to 1.9 N/m with the mesh and the thickness.", "The cut breaks 13.9 Ba–Bi (3.85 Å) and 3.5 Ba–O (2.72 Å) bonds per nm², for the two new faces together.", "The slab's two sides differ, so its energy and stress are their means, and any pair of numbers is in the order of the terminations.", "The slab is bare and stoichiometric. A learned potential (PET-OMat) chose its cut and starting positions, from which r²SCAN+rVV10 relaxed it, with its middle held. A reconstruction may have been missed, and no other thickness was tried.", "The values leave out spin–orbit coupling."], "caution": "Some of these results are doubtful; see the notes after them.", "structure": {"cell": {"a": 5.355, "c": 29.121}, "sites": [["Ba", "2a", 0, 0, 0], ["Ba", "4e", 0, 0, 0.1997], ["Ba", "8g", 0, 0.5, 0.095], ["Bi", "2b", 0, 0, 0.5], ["Bi", "4e", 0, 0, 0.3209], ["O", "4e", 0, 0, 0.0936]], "relaxed_in": "r²SCAN+rVV10", "starting_structure": "a calculated one from the Alexandria database", "slab": {"atoms": 12, "thickness_A": 14.6, "surface_cell": {"a": 5.35, "b": 5.35, "gamma": 90.0}}}, "values": {"mean_surface_energy_J_per_m2": 0.45, "work_function_eV": [2.74, 3.04], "mean_tensile_surface_stress_averaged_over_directions_N_per_m": 1.2, "outer_atoms_move_out_from_slab_middle_A": [{"Ba": 0.37, "Bi": -0.09}, {"Ba": 0.05, "O": -0.39}]}, "ground_state": {"method": "r²SCAN+rVV10", "program": "dft", "energy_above_hull_meV_per_atom": 17, "magnetic_order": "none"}, "notes_on_the_results": {"notes": ["Those differ slightly, which adds to the error of any difference between the runs, and can by itself fail a check."]}, "run_times": {"this_property": ["The learned potential PET-OMat, first guess at the structure, which DFT may not use (12 atoms): 16 s on 4 vCPUs (AMD EPYC).", "The learned potential PET-OMat, screening and relaxations of candidate slabs, 3 runs (at most 112 atoms): from 58 s (1 face) to 5.2 min (14 faces) on 16 vCPUs (Intel Xeon), summing to 7.6 min.", "r²SCAN+rVV10 relaxation in a fixed cell (12 atoms, 49 k-points, cell with vacuum, 5 steps): 4.4 min on 4 vCPUs (Intel Xeon 6975P-C).", "r²SCAN+rVV10 single point (12 atoms, 121 k-points, cell with vacuum): 91 s on 4 vCPUs (Intel Xeon Platinum 8488C).", "r²SCAN+rVV10 single point (12 atoms, 605 k-points): 68 s on 4 vCPUs (AMD EPYC 9R45).", "r²SCAN+rVV10 single point, 8 runs: from 44 s (12 atoms, 572 k-points) to 4.2 min (72 atoms, 24 k-points, cell with vacuum) on 16 vCPUs (AMD EPYC), summing to 15 min.", "r²SCAN+rVV10 relaxation in a fixed cell, 4 runs (cell with vacuum): from 98 s (24 atoms, 21 k-points, 7 steps) to 5.2 min (72 atoms, 12 k-points, 8 steps) on 16 vCPUs (AMD EPYC), summing to 11 min.", "Together these used 9.4 vCPU-hours.", "These runs were for 5 cuts of its faces together."]}}